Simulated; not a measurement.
{"formula": "BiVO4", "space_group": "C2/c", "property": "electric field gradients and quadrupole couplings", "method": {"name": "r²SCAN", "program": "dft", "known_error": "In our tests on 74 crystals, 83 quadrupole couplings of various elements lay typically 10% from the measured ones, and within 25% four times in five, though small ones can be far off."}, "notes": ["The gradients are for atoms at rest. Vzz is the tensor's principal value of largest size. A coupling is the size of eQVzz/h, for the isotope's tabulated quadrupole moment Q (Stone, IAEA, INDC(NDS)-0833, 2021, and for Bi arXiv:2503.19488). A site's number counts its element's sites in the structure's order. The gradients are calculated with harder PAW data than usual, which can change the gradients at elements other than Bi by about a tenth.", "Spin–orbit coupling is left out, which can move the gradients at and beside Bi. In our tests it moved some heavy elements' by next to nothing, and Bi's in Bi₂Se₃ by over half.", "The remaining notes are on the crystal's structure and ground state.", "A crystal with this formula and space group has been made, but this one began from another, predicted structure, and needn't have the same arrangement of atoms.", "With spin–orbit coupling a gap in r²SCAN is usually too narrow, so it needn't be nearer the real one than the gap without."], "caution": "Some of these results are doubtful; see the notes after them.", "values": {"sites": {"Bi": {"Vzz_1e21_V_per_m2": -25.8, "asymmetry": 0.95, "Vzz_axis": "along b", "isotope": "209Bi", "quadrupole_coupling_size_MHz": 263, "highest_NQR_line_MHz": 40.5}, "V": {"Vzz_1e21_V_per_m2": -2.25, "asymmetry": 0.66, "isotope": "51V", "quadrupole_coupling_size_MHz": 2.83, "highest_NQR_line_MHz": 0.578}, "O1": {"Vzz_1e21_V_per_m2": 1.55, "asymmetry": 0.14, "isotope": "17O", "quadrupole_coupling_size_MHz": 0.96, "highest_NQR_line_MHz": 0.287}, "O2": {"Vzz_1e21_V_per_m2": -4.67, "asymmetry": 0.91, "isotope": "17O", "quadrupole_coupling_size_MHz": 2.89, "highest_NQR_line_MHz": 0.776}}}, "measured": ["Measured: field gradient asymmetry 0.38 (for V, by solid-state ⁵¹V NMR, on a polycrystal).", "Measured: quadrupole coupling 4.97 MHz (for V, for ⁵¹V, by solid-state nuclear magnetic resonance, on a polycrystal)."], "structure": {"cell": {"a": 5.708, "b": 11.571, "c": 5.821, "beta": 108.6}, "sites": [["Bi", "4e", 0, 0.1027, 0.25], ["V", "4e", 0, 0.3871, 0.25], ["O", "8f", 0.0102, 0.3018, 0.4808], ["O", "8f", 0.2235, 0.0297, 0.6402]], "relaxed_in": "r²SCAN", "starting_structure": "a calculated one from the Materials Project"}, "ground_state": {"method": "r²SCAN", "program": "dft", "energy_above_hull_meV_per_atom": 76, "magnetic_order": "none"}, "notes_on_the_results": {"notes": ["By Löwdin's projections, Bi's p orbital along the axis of Vzz holds 0.54 electrons, and the two across it 0.46 each on average. These counts move charge from anions to cations, so they compare only between sites with like neighbours, and to about 0.03 electron. In our tests an imbalance of under 0.2 electron followed the gradient poorly.", "Where the asymmetry is near 1, Vzz's sign and axis say little.", "The remaining notes are on the crystal's structure and ground state.", "The crystal lies 76 meV per atom above another structure of this formula, one from the Materials Project in space group I4_1/a.", "Without spin–orbit coupling, a wide gap in r²SCAN of an oxide of Bi is typically within about 10% of the measured edge of absorption."]}, "run_times": {"this_property": ["r²SCAN single point with electric field gradients (12 atoms, 240 k-points, 800 eV cutoff): 45 s on 4 vCPUs (AMD EPYC).", "r²SCAN single point (12 atoms, 240 k-points): 27 s on 4 vCPUs (AMD EPYC).", "Together these used 4.8 vCPU-minutes."]}}